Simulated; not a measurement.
{"series": "A molecule breaks one of a surface atom's bonds (the etchant: HF; the proton's relay: HF; the atom's end groups: F₃; the atom's bonds to the solid: 1; the earlier steps: 1 × HF; the kind of bond: one to the solid)", "what_changes": "the surface and its site", "about": "These values are gathered from the members' own records, and the series may have further members that aren't given here. A pair of members is compared in the methods that have both. The methods disagree on it if two put it in opposite orders, each by more than any stated margin, and it's otherwise too close to tell if one is within that margin. Signs are counted likewise. A percentage is null where the mean size is within the margin. Agreement between methods doesn't show that they're right.", "quantities": [{"quantity": "the barrier from the lowest earlier minimum on the surface to the saddle, in eV", "methods_and_checks": ["Plane-wave PAW DFT on slabs in VASP 6.6.1, with no zero-point terms. A learned potential proposed the structures, r²SCAN+rVV10 converged them, and any other method is a single point on those. Where 17 saddles from the same search were set against experiments, mostly for small molecules on silicon and metals, r²SCAN+rVV10's energy from the gas was off by 0.38 eV on average (70% of their mean size), and too low in 16. Against seven measured activation energies of eliminations from silanes, halodisilanes and germanes in the gas, r²SCAN+rVV10 with zero-point terms was off by 0.18 eV on average (8%), and missed our mark on the changes between like reactions (0.28 eV off, or about 100% of their mean size). On those molecules ωB97M-V (7%) and CCSD(T) (5%) met our marks. The highest step of one atom's removal didn't predict the measured activation energies of eight whole etches of Si and SiO₂, and missed our mark. Three of those, all by halogens or their atoms, had a stage for which no path to a stable product was found, and the other five were off by 0.8 eV on average (about 80%). These checks, and any counts of repeated searches, are from calculations in our DFT code, another code. The quickest 26 of 28 steps that were searched afresh in both codes had the same sort of outcome, though in one a search found only a part of the path. Their r²SCAN+rVV10 barriers and other energies differed by a mean 0.018 eV (under 2%), and by at most 0.05 eV but for two reaction energies (0.13 and 0.28 eV), whose searches probably found different products. The other 2 weren't compared. RPBE has no dispersion term, so can put a state that dispersion binds, as it does a large adsorbed molecule, far too high. The methods' agreement is therefore also counted without it. A value “on a cluster” is a hybrid's on the slab, corrected to the named method on a cluster that is cut from it, and so isn't independent of that hybrid's."], "members": [{"member": "amorphous SiO₂ with 4.1 F per nm²; site 2; (*O)SiF₃; bond to *O (a back bond)", "note": "Its own record lists a doubt.", "r²SCAN+rVV10": 0.77, "CCSD(T) on a cluster": 1.02, "HSE06-D3(BJ)": 0.82, "rev-vdW-DF2": 0.67, "RPBE": 0.72, "ωB97M-V on a cluster": 0.87}, {"member": "α-quartz SiO₂(0001) with 9.7 F per nm²; site 1; (*O)SiF₃; bond to *O (a back bond)", "note": "Its own record lists a doubt. Its path starts after some of the surface's atoms have changed their bonds, whose barrier wasn't calculated. ", "r²SCAN+rVV10": 1.29, "CCSD(T) on a cluster": 1.58, "HSE06-D3(BJ)": 1.49, "rev-vdW-DF2": 1.39, "RPBE": 2.05, "ωB97M-V on a cluster": 1.38}], "agreement": {"margin": 0.03, "all methods but CCSD(T) on a cluster and RPBE and ωB97M-V on a cluster": {"on_each_member's_sign": {"agree": 2, "disagree": 0}, "on_each_pair's_order": {"agree": 1, "disagree": 0}}, "all methods": {"on_each_member's_sign": {"agree": 2, "disagree": 0}, "on_each_pair's_order": {"agree": 1, "disagree": 0}}, "HSE06-D3(BJ) against r²SCAN+rVV10": {"on_each_member's_sign": {"agree": 2, "disagree": 0}, "on_each_pair's_order": {"agree": 1, "disagree": 0}, "mean_difference": 0.125, "mean_absolute_difference_as_percent_of_the_mean_size": 12.1, "mean_absolute_difference_in_changes_between_members_as_percent_of_their_mean_size": 28.8}, "rev-vdW-DF2 against r²SCAN+rVV10": {"on_each_member's_sign": {"agree": 2, "disagree": 0}, "on_each_pair's_order": {"agree": 1, "disagree": 0}, "mean_difference": 0.0, "mean_absolute_difference_as_percent_of_the_mean_size": 9.7, "mean_absolute_difference_in_changes_between_members_as_percent_of_their_mean_size": 38.5}, "CCSD(T) on a cluster against r²SCAN+rVV10": {"on_each_member's_sign": {"agree": 2, "disagree": 0}, "on_each_pair's_order": {"agree": 1, "disagree": 0}, "mean_difference": 0.27, "mean_absolute_difference_as_percent_of_the_mean_size": 26.2, "mean_absolute_difference_in_changes_between_members_as_percent_of_their_mean_size": 7.7}, "RPBE against r²SCAN+rVV10": {"on_each_member's_sign": {"agree": 2, "disagree": 0}, "on_each_pair's_order": {"agree": 1, "disagree": 0}, "mean_difference": 0.355, "mean_absolute_difference_as_percent_of_the_mean_size": 39.3, "mean_absolute_difference_in_changes_between_members_as_percent_of_their_mean_size": 155.8}, "ωB97M-V on a cluster against r²SCAN+rVV10": {"on_each_member's_sign": {"agree": 2, "disagree": 0}, "on_each_pair's_order": {"agree": 1, "disagree": 0}, "mean_difference": 0.095, "mean_absolute_difference_as_percent_of_the_mean_size": 9.2, "mean_absolute_difference_in_changes_between_members_as_percent_of_their_mean_size": 1.9}}}, {"quantity": "the largest rise on the whole way from the reactants to the products, any desorption included, in eV", "methods_and_checks": ["Plane-wave PAW DFT on slabs in VASP 6.6.1, with no zero-point terms. A learned potential proposed the structures, r²SCAN+rVV10 converged them, and any other method is a single point on those. Where 17 saddles from the same search were set against experiments, mostly for small molecules on silicon and metals, r²SCAN+rVV10's energy from the gas was off by 0.38 eV on average (70% of their mean size), and too low in 16. Against seven measured activation energies of eliminations from silanes, halodisilanes and germanes in the gas, r²SCAN+rVV10 with zero-point terms was off by 0.18 eV on average (8%), and missed our mark on the changes between like reactions (0.28 eV off, or about 100% of their mean size). On those molecules ωB97M-V (7%) and CCSD(T) (5%) met our marks. The highest step of one atom's removal didn't predict the measured activation energies of eight whole etches of Si and SiO₂, and missed our mark. Three of those, all by halogens or their atoms, had a stage for which no path to a stable product was found, and the other five were off by 0.8 eV on average (about 80%). These checks, and any counts of repeated searches, are from calculations in our DFT code, another code. The quickest 26 of 28 steps that were searched afresh in both codes had the same sort of outcome, though in one a search found only a part of the path. Their r²SCAN+rVV10 barriers and other energies differed by a mean 0.018 eV (under 2%), and by at most 0.05 eV but for two reaction energies (0.13 and 0.28 eV), whose searches probably found different products. The other 2 weren't compared. RPBE has no dispersion term, so can put a state that dispersion binds, as it does a large adsorbed molecule, far too high. The methods' agreement is therefore also counted without it. A value “on a cluster” is a hybrid's on the slab, corrected to the named method on a cluster that is cut from it, and so isn't independent of that hybrid's."], "members": [{"member": "amorphous SiO₂ with 4.1 F per nm²; site 2; (*O)SiF₃; bond to *O (a back bond)", "note": "Its own record lists a doubt.", "r²SCAN+rVV10": 0.8, "CCSD(T) on a cluster": 1.02, "HSE06-D3(BJ)": 0.82, "rev-vdW-DF2": 0.67, "RPBE": 0.81, "ωB97M-V on a cluster": 0.87}, {"member": "α-quartz SiO₂(0001) with 9.7 F per nm²; site 1; (*O)SiF₃; bond to *O (a back bond)", "note": "Its own record lists a doubt. Its path starts after some of the surface's atoms have changed their bonds, whose barrier wasn't calculated. ", "r²SCAN+rVV10": 1.29, "CCSD(T) on a cluster": 1.58, "HSE06-D3(BJ)": 1.49, "rev-vdW-DF2": 1.39, "RPBE": 2.05, "ωB97M-V on a cluster": 1.38}], "agreement": {"margin": 0.03, "all methods but CCSD(T) on a cluster and RPBE and ωB97M-V on a cluster": {"on_each_member's_sign": {"agree": 2, "disagree": 0}, "on_each_pair's_order": {"agree": 1, "disagree": 0}}, "all methods": {"on_each_member's_sign": {"agree": 2, "disagree": 0}, "on_each_pair's_order": {"agree": 1, "disagree": 0}}, "HSE06-D3(BJ) against r²SCAN+rVV10": {"on_each_member's_sign": {"agree": 2, "disagree": 0}, "on_each_pair's_order": {"agree": 1, "disagree": 0}, "mean_difference": 0.11, "mean_absolute_difference_as_percent_of_the_mean_size": 10.5, "mean_absolute_difference_in_changes_between_members_as_percent_of_their_mean_size": 36.7}, "rev-vdW-DF2 against r²SCAN+rVV10": {"on_each_member's_sign": {"agree": 2, "disagree": 0}, "on_each_pair's_order": {"agree": 1, "disagree": 0}, "mean_difference": -0.015, "mean_absolute_difference_as_percent_of_the_mean_size": 11.0, "mean_absolute_difference_in_changes_between_members_as_percent_of_their_mean_size": 46.9}, "CCSD(T) on a cluster against r²SCAN+rVV10": {"on_each_member's_sign": {"agree": 2, "disagree": 0}, "on_each_pair's_order": {"agree": 1, "disagree": 0}, "mean_difference": 0.255, "mean_absolute_difference_as_percent_of_the_mean_size": 24.4, "mean_absolute_difference_in_changes_between_members_as_percent_of_their_mean_size": 14.3}, "RPBE against r²SCAN+rVV10": {"on_each_member's_sign": {"agree": 2, "disagree": 0}, "on_each_pair's_order": {"agree": 1, "disagree": 0}, "mean_difference": 0.385, "mean_absolute_difference_as_percent_of_the_mean_size": 36.8, "mean_absolute_difference_in_changes_between_members_as_percent_of_their_mean_size": 153.1}, "ωB97M-V on a cluster against r²SCAN+rVV10": {"on_each_member's_sign": {"agree": 2, "disagree": 0}, "on_each_pair's_order": {"agree": 1, "disagree": 0}, "mean_difference": 0.08, "mean_absolute_difference_as_percent_of_the_mean_size": 7.7, "mean_absolute_difference_in_changes_between_members_as_percent_of_their_mean_size": 4.1}}}, {"quantity": "the saddle's energy from the gas, in eV", "methods_and_checks": ["Plane-wave PAW DFT on slabs in VASP 6.6.1, with no zero-point terms. A learned potential proposed the structures, r²SCAN+rVV10 converged them, and any other method is a single point on those. Where 17 saddles from the same search were set against experiments, mostly for small molecules on silicon and metals, r²SCAN+rVV10's energy from the gas was off by 0.38 eV on average (70% of their mean size), and too low in 16. Against seven measured activation energies of eliminations from silanes, halodisilanes and germanes in the gas, r²SCAN+rVV10 with zero-point terms was off by 0.18 eV on average (8%), and missed our mark on the changes between like reactions (0.28 eV off, or about 100% of their mean size). On those molecules ωB97M-V (7%) and CCSD(T) (5%) met our marks. The highest step of one atom's removal didn't predict the measured activation energies of eight whole etches of Si and SiO₂, and missed our mark. Three of those, all by halogens or their atoms, had a stage for which no path to a stable product was found, and the other five were off by 0.8 eV on average (about 80%). These checks, and any counts of repeated searches, are from calculations in our DFT code, another code. The quickest 26 of 28 steps that were searched afresh in both codes had the same sort of outcome, though in one a search found only a part of the path. Their r²SCAN+rVV10 barriers and other energies differed by a mean 0.018 eV (under 2%), and by at most 0.05 eV but for two reaction energies (0.13 and 0.28 eV), whose searches probably found different products. The other 2 weren't compared. RPBE has no dispersion term, so can put a state that dispersion binds, as it does a large adsorbed molecule, far too high. The methods' agreement is therefore also counted without it. A value “on a cluster” is a hybrid's on the slab, corrected to the named method on a cluster that is cut from it, and so isn't independent of that hybrid's."], "members": [{"member": "amorphous SiO₂ with 4.1 F per nm²; site 2; (*O)SiF₃; bond to *O (a back bond)", "note": "Its own record lists a doubt.", "r²SCAN+rVV10": -0.08, "CCSD(T) on a cluster": 0.44, "HSE06-D3(BJ)": 0.21, "rev-vdW-DF2": 0.04, "RPBE": 0.81, "ωB97M-V on a cluster": 0.25}, {"member": "α-quartz SiO₂(0001) with 9.7 F per nm²; site 1; (*O)SiF₃; bond to *O (a back bond)", "note": "Its own record lists a doubt. Its path starts after some of the surface's atoms have changed their bonds, whose barrier wasn't calculated. ", "r²SCAN+rVV10": 0.6, "CCSD(T) on a cluster": 1.07, "HSE06-D3(BJ)": 0.94, "rev-vdW-DF2": 0.84, "RPBE": 1.9, "ωB97M-V on a cluster": 0.85}], "agreement": {"margin": 0.03, "all methods but CCSD(T) on a cluster and RPBE and ωB97M-V on a cluster": {"on_each_member's_sign": {"agree": 1, "disagree": 1}, "on_each_pair's_order": {"agree": 1, "disagree": 0}}, "all methods": {"on_each_member's_sign": {"agree": 1, "disagree": 1}, "on_each_pair's_order": {"agree": 1, "disagree": 0}}, "HSE06-D3(BJ) against r²SCAN+rVV10": {"on_each_member's_sign": {"agree": 1, "disagree": 1}, "on_each_pair's_order": {"agree": 1, "disagree": 0}, "mean_difference": 0.315, "mean_absolute_difference_as_percent_of_the_mean_size": 92.6, "mean_absolute_difference_in_changes_between_members_as_percent_of_their_mean_size": 7.4}, "rev-vdW-DF2 against r²SCAN+rVV10": {"on_each_member's_sign": {"agree": 1, "disagree": 1}, "on_each_pair's_order": {"agree": 1, "disagree": 0}, "mean_difference": 0.18, "mean_absolute_difference_as_percent_of_the_mean_size": 52.9, "mean_absolute_difference_in_changes_between_members_as_percent_of_their_mean_size": 17.6}, "CCSD(T) on a cluster against r²SCAN+rVV10": {"on_each_member's_sign": {"agree": 1, "disagree": 1}, "on_each_pair's_order": {"agree": 1, "disagree": 0}, "mean_difference": 0.495, "mean_absolute_difference_as_percent_of_the_mean_size": 145.6, "mean_absolute_difference_in_changes_between_members_as_percent_of_their_mean_size": 7.4}, "RPBE against r²SCAN+rVV10": {"on_each_member's_sign": {"agree": 1, "disagree": 1}, "on_each_pair's_order": {"agree": 1, "disagree": 0}, "mean_difference": 1.09, "mean_absolute_difference_as_percent_of_the_mean_size": 322.1, "mean_absolute_difference_in_changes_between_members_as_percent_of_their_mean_size": 60.3}, "ωB97M-V on a cluster against r²SCAN+rVV10": {"on_each_member's_sign": {"agree": 1, "disagree": 1}, "on_each_pair's_order": {"agree": 1, "disagree": 0}, "mean_difference": 0.29, "mean_absolute_difference_as_percent_of_the_mean_size": 85.3, "mean_absolute_difference_in_changes_between_members_as_percent_of_their_mean_size": 11.8}}}, {"quantity": "the adsorption energy, in eV", "methods_and_checks": ["Plane-wave PAW DFT on slabs in VASP 6.6.1, with no zero-point terms. A learned potential proposed the structures, r²SCAN+rVV10 converged them, and any other method is a single point on those. Where 17 saddles from the same search were set against experiments, mostly for small molecules on silicon and metals, r²SCAN+rVV10's energy from the gas was off by 0.38 eV on average (70% of their mean size), and too low in 16. Against seven measured activation energies of eliminations from silanes, halodisilanes and germanes in the gas, r²SCAN+rVV10 with zero-point terms was off by 0.18 eV on average (8%), and missed our mark on the changes between like reactions (0.28 eV off, or about 100% of their mean size). On those molecules ωB97M-V (7%) and CCSD(T) (5%) met our marks. The highest step of one atom's removal didn't predict the measured activation energies of eight whole etches of Si and SiO₂, and missed our mark. Three of those, all by halogens or their atoms, had a stage for which no path to a stable product was found, and the other five were off by 0.8 eV on average (about 80%). These checks, and any counts of repeated searches, are from calculations in our DFT code, another code. The quickest 26 of 28 steps that were searched afresh in both codes had the same sort of outcome, though in one a search found only a part of the path. Their r²SCAN+rVV10 barriers and other energies differed by a mean 0.018 eV (under 2%), and by at most 0.05 eV but for two reaction energies (0.13 and 0.28 eV), whose searches probably found different products. The other 2 weren't compared. RPBE has no dispersion term, so can put a state that dispersion binds, as it does a large adsorbed molecule, far too high. The methods' agreement is therefore also counted without it. A value “on a cluster” is a hybrid's on the slab, corrected to the named method on a cluster that is cut from it, and so isn't independent of that hybrid's."], "members": [{"member": "amorphous SiO₂ with 4.1 F per nm²; site 2; (*O)SiF₃; bond to *O (a back bond)", "note": "Its own record lists a doubt.", "r²SCAN+rVV10": -0.85, "CCSD(T) on a cluster": -0.58, "HSE06-D3(BJ)": -0.6, "rev-vdW-DF2": -0.62, "RPBE": 0.09, "ωB97M-V on a cluster": -0.63}, {"member": "α-quartz SiO₂(0001) with 9.7 F per nm²; site 1; (*O)SiF₃; bond to *O (a back bond)", "note": "Its own record lists a doubt. Its path starts after some of the surface's atoms have changed their bonds, whose barrier wasn't calculated.", "r²SCAN+rVV10": -0.69, "CCSD(T) on a cluster": -0.51, "HSE06-D3(BJ)": -0.55, "rev-vdW-DF2": -0.55, "RPBE": -0.15, "ωB97M-V on a cluster": -0.53}], "agreement": {"margin": 0.03, "all methods but CCSD(T) on a cluster and RPBE and ωB97M-V on a cluster": {"on_each_member's_sign": {"agree": 2, "disagree": 0}, "on_each_pair's_order": {"agree": 1, "disagree": 0}}, "all methods": {"on_each_member's_sign": {"agree": 1, "disagree": 1}, "on_each_pair's_order": {"agree": 0, "disagree": 1}}, "HSE06-D3(BJ) against r²SCAN+rVV10": {"on_each_member's_sign": {"agree": 2, "disagree": 0}, "on_each_pair's_order": {"agree": 1, "disagree": 0}, "mean_difference": 0.195, "mean_absolute_difference_as_percent_of_the_mean_size": 25.3, "mean_absolute_difference_in_changes_between_members_as_percent_of_their_mean_size": 68.8}, "rev-vdW-DF2 against r²SCAN+rVV10": {"on_each_member's_sign": {"agree": 2, "disagree": 0}, "on_each_pair's_order": {"agree": 1, "disagree": 0}, "mean_difference": 0.185, "mean_absolute_difference_as_percent_of_the_mean_size": 24.0, "mean_absolute_difference_in_changes_between_members_as_percent_of_their_mean_size": 56.3}, "CCSD(T) on a cluster against r²SCAN+rVV10": {"on_each_member's_sign": {"agree": 2, "disagree": 0}, "on_each_pair's_order": {"agree": 1, "disagree": 0}, "mean_difference": 0.225, "mean_absolute_difference_as_percent_of_the_mean_size": 29.2, "mean_absolute_difference_in_changes_between_members_as_percent_of_their_mean_size": 56.3}, "RPBE against r²SCAN+rVV10": {"on_each_member's_sign": {"agree": 1, "disagree": 1}, "on_each_pair's_order": {"agree": 0, "disagree": 1}, "mean_difference": 0.74, "mean_absolute_difference_as_percent_of_the_mean_size": 96.1, "mean_absolute_difference_in_changes_between_members_as_percent_of_their_mean_size": 250.0}, "ωB97M-V on a cluster against r²SCAN+rVV10": {"on_each_member's_sign": {"agree": 2, "disagree": 0}, "on_each_pair's_order": {"agree": 1, "disagree": 0}, "mean_difference": 0.19, "mean_absolute_difference_as_percent_of_the_mean_size": 24.7, "mean_absolute_difference_in_changes_between_members_as_percent_of_their_mean_size": 37.5}}}, {"quantity": "the reaction energy, in eV", "methods_and_checks": ["Plane-wave PAW DFT on slabs in VASP 6.6.1, with no zero-point terms. A learned potential proposed the structures, r²SCAN+rVV10 converged them, and any other method is a single point on those. Where 17 saddles from the same search were set against experiments, mostly for small molecules on silicon and metals, r²SCAN+rVV10's energy from the gas was off by 0.38 eV on average (70% of their mean size), and too low in 16. Against seven measured activation energies of eliminations from silanes, halodisilanes and germanes in the gas, r²SCAN+rVV10 with zero-point terms was off by 0.18 eV on average (8%), and missed our mark on the changes between like reactions (0.28 eV off, or about 100% of their mean size). On those molecules ωB97M-V (7%) and CCSD(T) (5%) met our marks. The highest step of one atom's removal didn't predict the measured activation energies of eight whole etches of Si and SiO₂, and missed our mark. Three of those, all by halogens or their atoms, had a stage for which no path to a stable product was found, and the other five were off by 0.8 eV on average (about 80%). These checks, and any counts of repeated searches, are from calculations in our DFT code, another code. The quickest 26 of 28 steps that were searched afresh in both codes had the same sort of outcome, though in one a search found only a part of the path. Their r²SCAN+rVV10 barriers and other energies differed by a mean 0.018 eV (under 2%), and by at most 0.05 eV but for two reaction energies (0.13 and 0.28 eV), whose searches probably found different products. The other 2 weren't compared. RPBE has no dispersion term, so can put a state that dispersion binds, as it does a large adsorbed molecule, far too high. The methods' agreement is therefore also counted without it. A value “on a cluster” is a hybrid's on the slab, corrected to the named method on a cluster that is cut from it, and so isn't independent of that hybrid's."], "members": [{"member": "amorphous SiO₂ with 4.1 F per nm²; site 2; (*O)SiF₃; bond to *O (a back bond)", "note": "Its own record lists a doubt. It's to the lowest product found. The path's own is -0.20 eV in r²SCAN+rVV10.", "r²SCAN+rVV10": -0.26, "HSE06-D3(BJ)": -0.23, "rev-vdW-DF2": -0.3, "RPBE": -0.63}, {"member": "α-quartz SiO₂(0001) with 9.7 F per nm²; site 1; (*O)SiF₃; bond to *O (a back bond)", "note": "Its own record lists a doubt. Its path starts after some of the surface's atoms have changed their bonds, whose barrier wasn't calculated.", "r²SCAN+rVV10": -0.09, "CCSD(T) on a cluster": -0.09, "HSE06-D3(BJ)": -0.09, "rev-vdW-DF2": -0.19, "RPBE": -0.73, "ωB97M-V on a cluster": -0.08}], "agreement": {"margin": 0.03, "all methods but RPBE and CCSD(T) on a cluster and ωB97M-V on a cluster": {"on_each_member's_sign": {"agree": 2, "disagree": 0}, "on_each_pair's_order": {"agree": 1, "disagree": 0}}, "all methods": {"on_each_member's_sign": {"agree": 2, "disagree": 0}, "on_each_pair's_order": {"agree": 0, "disagree": 1}}, "HSE06-D3(BJ) against r²SCAN+rVV10": {"on_each_member's_sign": {"agree": 2, "disagree": 0}, "on_each_pair's_order": {"agree": 1, "disagree": 0}, "mean_difference": 0.015, "mean_absolute_difference_as_percent_of_the_mean_size": 8.6, "mean_absolute_difference_in_changes_between_members_as_percent_of_their_mean_size": 17.6}, "rev-vdW-DF2 against r²SCAN+rVV10": {"on_each_member's_sign": {"agree": 2, "disagree": 0}, "on_each_pair's_order": {"agree": 1, "disagree": 0}, "mean_difference": -0.07, "mean_absolute_difference_as_percent_of_the_mean_size": 40.0, "mean_absolute_difference_in_changes_between_members_as_percent_of_their_mean_size": 35.3}, "RPBE against r²SCAN+rVV10": {"on_each_member's_sign": {"agree": 2, "disagree": 0}, "on_each_pair's_order": {"agree": 0, "disagree": 1}, "mean_difference": -0.505, "mean_absolute_difference_as_percent_of_the_mean_size": 288.6, "mean_absolute_difference_in_changes_between_members_as_percent_of_their_mean_size": 158.8}}}]}